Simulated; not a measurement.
{"formula": "Zn4SeS3", "space_group": "P-43m", "property": "effective masses", "method": {"name": "r²SCAN without spin–orbit coupling or phonons, as the bare bands' conductivity masses, averaged over each edge's carriers at 300 K", "program": "The DFT code and BoltzTraP2 26.3.1", "known_error": "In our tests against HSE06 with spin–orbit coupling, r²SCAN's mean masses were 8% off for the electrons of 12 semiconductors and 13% off for the holes of nine, which were mostly too light."}, "notes": ["The distance to the next band is the least at one k-point, among the states within 0.1 eV of the edge.", "Spin–orbit coupling splits a degenerate valence top, and in our tests on nine cubic crystals made the holes' density-of-states mass 1.8 times lighter.", "The remaining notes are on the crystal's structure and ground state.", "The gap in r²SCAN is typically 20 to 30% too narrow, by our tests."], "values": {"electron_mass_mₑ": 0.19, "electron_density_of_states_mass_mₑ": 0.19, "effective_density_of_conduction_states_at_300_K_per_cm3": 2e+18, "conduction_bottom_at": "Γ", "distance_to_the_next_conduction_band_eV": 0.96, "hole_mass_mₑ": 0.74, "hole_density_of_states_mass_mₑ": 2.2, "effective_density_of_valence_states_at_300_K_per_cm3": 8e+19, "valence_top_at": "Γ", "distance_to_the_next_valence_band_eV": 0.0}, "structure": {"cell": {"a": 5.459}, "sites": [["Zn", "4e", 0.2563, 0.2563, 0.2563], ["Se", "1a", 0, 0, 0], ["S", "3c", 0, 0.5, 0.5]], "relaxed_in": "r²SCAN", "starting_structure": "an ordered model of a disordered alloy, made by putting other elements into a structure from the Materials Project or the Crystallography Open Database and relaxing it with the learned potential PET-OMat"}, "ground_state": {"method": "r²SCAN", "program": "dft", "energy_above_hull_meV_per_atom": 8, "magnetic_order": "none"}, "notes_on_the_results": {"notes": ["Three bands meet at the valence top."]}, "run_times": {"this_property": ["r²SCAN single point with band energies, 4 runs (8 atoms, 54 k-points): from 6 s (bands at 28 k-points) to 16 s (bands at 172 k-points) on 4 vCPUs (AMD EPYC), summing to 49 s.", "r²SCAN single point with band energies, 2 runs (8 atoms, 54 k-points, bands at 320 k-points): 9 to 10 s each on 16 vCPUs (AMD EPYC).", "BoltzTraP2, band interpolation and Boltzmann transport (8 atoms, 4 bands, 431 irreducible k-points): 13 s on 4 vCPUs (Intel Xeon).", "Together these used 9.2 vCPU-minutes."]}}